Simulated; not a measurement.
{"formula": "HfRh", "space_group": "Pnma", "property": "electric field gradients and quadrupole couplings", "method": {"name": "r²SCAN", "program": "dft", "known_error": "In our tests on 74 crystals, 83 quadrupole couplings of various elements lay typically 10% from the measured ones, and within 25% four times in five, though small ones can be far off."}, "notes": ["The gradients are for atoms at rest. Vzz is the tensor's principal value of largest size. A coupling is the size of eQVzz/h, for the isotope's tabulated quadrupole moment Q (Stone, IAEA, INDC(NDS)-0833, 2021).", "Spin–orbit coupling is left out, which can move the gradients at and beside Hf. In our tests it moved some heavy elements' by next to nothing, and Bi's in Bi₂Se₃ by over half."], "caution": "Some of these results are doubtful; see the notes after them.", "structure": {"cell": {"a": 6.055, "b": 4.461, "c": 5.225}, "sites": [["Hf", "4c", 0.1767, 0.25, 0.1427], ["Rh", "4c", 0.0463, 0.25, 0.6703]], "relaxed_in": "r²SCAN", "starting_structure": "a calculated one from the Alexandria database"}, "values": {"sites": {"Hf": {"Vzz_1e21_V_per_m2": 17.9, "asymmetry": 0.06, "Vzz_axis": "at 34° to its shortest bond (to Rh)", "isotope": "177Hf", "quadrupole_coupling_size_MHz": 1458, "highest_NQR_line_MHz": 312}, "Rh": {"Vzz_1e21_V_per_m2": -6.45, "asymmetry": 0.49}}}, "ground_state": {"method": "r²SCAN", "program": "dft", "energy_above_hull_meV_per_atom": 29, "magnetic_order": "none"}, "notes_on_the_results": {"notes": ["Among the atoms of Hf, Vzz lies along 2 different directions.", "At Rh, a coarser mesh of k-points may change the gradient by up to a quarter, or by 0.04 × 10²¹ V/m² where it is small.", "The remaining notes are on the crystal's structure and ground state.", "The crystal lies 29 meV per atom above another structure of this formula, one built by analogy with a form of ZrRh, in space group Cmcm."]}, "run_times": {"this_property": ["r²SCAN single point with electric field gradients, 2 runs (8 atoms): 19 s (1,296 k-points) and 43 s (2,860 k-points) on 16 vCPUs (Intel Xeon)."]}}